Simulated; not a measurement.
{"fragment": "CH3CCHCCH2", "formula": "C5H6", "face": "RuAl(100)", "about": "Part of a network of reactions for the thermal atomic layer deposition of RuAl on itself. The slab was cut from the crystal at rev-vdW-DF2's lattice (a = 2.993 Å), and is 8.8 Å thick, with its lowest 57% of atoms held and Al outermost. In rev-vdW-DF2 it had the lowest surface energy of 8 endings of 5 low-index faces that aren't polar, each in its smallest cell, at chemical potentials midway between those of the film's equilibria with its two neighbouring solids. In rev-vdW-DF2's tests of this slab with Cl, CO and an adatom, a finer k-mesh than the energies' moved an energy of adsorption by up to 0.02 eV (0.9%), a wider cell (where the site was the same) by 0.02 eV (0.9%), and more held layers by 0.02 eV (1.2%), where the percentages are of those energies' mean size.", "method": "Plane-wave PAW DFT. rev-vdW-DF2 made the structures and vibrations, from starts that learned potentials proposed, and r²SCAN+rVV10, optB88-vdW and RPBE are single points on those structures. optB88-vdW is close kin to rev-vdW-DF2, so their agreement shows little, and RPBE has no dispersion, so it binds large fragments too weakly. A star marks what is adsorbed. Each fragment is alone in its cell on a clean face, where a film that grows is crowded and rough. Energies are electronic, with no zero-point energy unless they say so. The slab is Al48Ru36, with its lowest 48 atoms held, in a cell of 1.07 nm² by 25 Å, with a dipole correction. Its k-mesh is 2×2 shifted for structures and 3×3 for energies, which are extrapolated from a Gaussian smearing of 0.2 eV. Each energy had a search for lower electronic states. rev-vdW-DF2's also tested for a magnet, and the other methods have spin only where it found one. Free molecules and solids were relaxed in rev-vdW-DF2 too, in cells and meshes of their own, and each method has one cutoff for them and the slab. Atoms count as bonded within 1.22 times the sum of their covalent radii plus 0.1 Å, and hollows of different stacking aren't told apart. Wavenumbers are with the slab held still, so by the reduced mass the stretch of a bond to one of its atoms is too low, by up to about half where that atom is much the lighter.", "search": "The learned potential PET-MAD relaxed 112 starts, which were made by docking it at random sites. It then tried 96 changes to the lowest. Another learned potential relaxed 144 more starts. DFT relaxed 5 of the proposed structures.", "known_errors": ["Against 9 binding energies of H, O and small molecules on Ru, Rh and Ir, derived from measurements, the mean absolute error was 0.33 eV (29% of the mean size) in rev-vdW-DF2, 0.49 (43%) in r²SCAN+rVV10, 0.33 (29%) in optB88-vdW and 0.29 (25%) in RPBE. In rev-vdW-DF2, all of them were too strong. RPBE's error is mostly that of NH₃ and two alkanes, which it binds too weakly or not at all. In rev-vdW-DF2, 7 differences between them of over 0.2 eV (0.61 on average) were 25% off, and 100% had the right sign. So rev-vdW-DF2 missed our pass mark (0.2 eV and 25%, with differences under 50% off and 85% right in sign). Trends between faces are barely tested. No measured case had a halogen, a precursor or a large ligand, or was on Mo or a compound.", "A random 75 early fragments were searched again, about three times as hard and from another seed. In rev-vdW-DF2 that found a state over 0.1 eV lower (3% of a mean formation energy) in 6 of them, by at most 0.8 eV. The larger ones among them had had about 50 to 65 starts on PET-MAD, where later ones have 112."], "first_starts_that_became_something_else_on_PET-MAD": {"CH3CCCCH2* + H*": 1, "cyclo[C(CH2)C(CH3)CH]*": 1}, "formation_energy_eV": {"reaction": "5 CH4(g) → CH3CCHCCH2* + 7 H2(g)", "rev-vdW-DF2": 5.1, "r²SCAN+rVV10": 5.97, "optB88-vdW": 4.87, "RPBE": 6.23, "range": "1.36 eV, 25% of their mean size (1.10 eV without RPBE)", "signs": "agree"}, "in_rev-vdW-DF2": {"bonded": "C to 1 Al (×2)", "bonds_to_the_slab_Å": {"C4–Al(s)": [2.01], "C7–Al(s)": [2.0]}, "own_bonds_Å": {"C1–C4": 1.35, "C4–C5": 1.46, "C5–C7": 1.36, "C7–C8": 1.51}, "bader_charge_e": -1.57, "bader_charges_e": {"C1": -0.11, "C4": -0.62, "C5": -0.06, "C7": -0.67, "C8": 0.01}, "work_function_eV": {"clean": 3.36, "with_it": 4.01}, "largest_move_of_a_slab_atom_Å": 0.27, "poses_and_their_eV_above_it_on_the_structures_mesh": [["C to 1 Al (×2)", 0.0], ["C to 1 Al (×3)", 0.03], ["C to 1 Al (×2); C to 2 Al", 0.14]], "structure_Å": "C1 0.00 0.00 3.07; H2 -0.07 0.04 4.17; H3 0.85 -0.58 2.68; C4 -0.90 0.61 2.26; C5 -1.99 1.35 2.89; H6 -1.98 1.35 4.00; C7 -3.00 2.02 2.26; C8 -4.03 2.73 3.10; H9 -5.05 2.35 2.89; H10 -3.85 2.61 4.19; H11 -4.06 3.81 2.88; Al(s) -0.71 0.48 0.27; Al(s) -3.15 2.11 0.27"}, "run_times": ["a search for a fragment's poses with the learned potential PET-MAD (95 atoms): 716 s on 16 vCPUs (AMD EPYC).", "relaxations with a learned potential, and not DFT (95 atoms): 20 s on one shared H100.", "rev-vdW-DF2 relaxation of a slab, 6 runs (84 to 95 atoms): 28 to 174 s each on 16 vCPUs (AMD EPYC, Intel Xeon).", "rev-vdW-DF2 single point on a slab, with a search for lower electronic states, 4 runs (84 to 95 atoms): 19 to 266 s each on 16 vCPUs (AMD EPYC).", "r²SCAN+rVV10 single point on a slab, with a search for lower electronic states, 2 runs (84 to 95 atoms): 89 to 172 s each on 16 vCPUs (AMD EPYC).", "optB88-vdW single point on a slab, with a search for lower electronic states, 2 runs (84 to 95 atoms): 42 to 69 s each on 16 vCPUs (AMD EPYC).", "RPBE single point on a slab, with a search for lower electronic states, 2 runs (84 to 95 atoms): 21 to 34 s each on 16 vCPUs (AMD EPYC).", "rev-vdW-DF2 force constants of an adsorbate by finite differences in the DFT code, 2 runs (95 atoms): 590 to 775 s each on 16 vCPUs (AMD EPYC, Intel Xeon)."]}